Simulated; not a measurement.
{"formula": "Ti5Cu", "space_group": "Cmmm", "property": "magnetic moments under pressure", "method": {"name": "r²SCAN, from cells of slightly less and more volume with the shape and atoms relaxed, at 0 K", "program": "dft", "known_error": "In our tests of r²SCAN on three strongly magnetic metals, the net moment's fall with pressure was within 12% of the measured one in two of them, but three times too small in YFe₂, and in 29 crystals whose d ln m/d ln V was 1 or more, another meta-GGA found no magnetic order in half, and typically differed by a factor of two in the rest."}, "notes": ["The remaining notes are on the crystal's structure and ground state.", "r²SCAN can give a metal moments that are too large, or that the real one lacks, and can choose the wrong order."], "values": {"log_moment_slope_with_log_volume": 1.49, "hydrostatic_bulk_modulus_GPa": 115}, "structure": {"cell": {"a": 4.082, "b": 11.583, "c": 4.148}, "sites": [["Ti", "2a", 0, 0, 0], ["Ti", "4i", 0, 0.3302, 0], ["Ti", "4j", 0, 0.1646, 0.5], ["Cu", "2c", 0.5, 0, 0.5]], "relaxed_in": "r²SCAN", "starting_structure": "a calculated one from the Alexandria database"}, "ground_state": {"method": "r²SCAN", "program": "dft", "energy_above_hull_meV_per_atom": 82, "magnetic_order": "antiferromagnetic"}, "notes_on_the_results": {"notes": ["With 2% less and more volume (steps of 0.02 in ln V), and the shape and atoms relaxed, in the same magnetic order, the pressure changes by +2.38 and −2.21 GPa, which is a bulk modulus of 115 GPa. Each 1% of volume changes a by 0.31%, b by 0.36% and c by 0.33%.", "The integral of the spin density's size, which is 0.41 μB per atom, changes by −2.88% when squeezed and by +3.07% when stretched, so d ln m/d ln V is 1.49."]}, "run_times": {"this_property": ["r²SCAN relaxation in a fixed cell, 6 runs (12 atoms, 432 k-points, spin-polarised): from 38 s to 95 s (both of those: 3 steps) on 16 vCPUs (Intel Xeon), summing to 5.9 min."]}}